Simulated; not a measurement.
{"formula": "La10Bi3Te3", "space_group": "P-62m", "property": "electric field gradients and quadrupole couplings", "method": {"name": "r²SCAN+rVV10", "program": "dft", "known_error": "In our tests on 74 crystals, 83 quadrupole couplings of various elements lay typically 10% from the measured ones, and within 25% four times in five, though small ones can be far off."}, "notes": ["The gradients are for atoms at rest. Vzz is the tensor's principal value of largest size. A coupling is the size of eQVzz/h, for the isotope's tabulated quadrupole moment Q (Stone, IAEA, INDC(NDS)-0833, 2021, and for Bi arXiv:2503.19488). A site's number counts its element's sites in the structure's order. The gradients are calculated with harder PAW data than usual, which can change the gradients at elements other than Bi by about a tenth.", "Spin–orbit coupling is left out, which can move the gradients at and beside Bi and Te. In our tests it moved some heavy elements' by next to nothing, and Bi's in Bi₂Se₃ by over half.", "At La1, La2, La3 and Te, a coarser mesh of k-points may change the gradient by up to a quarter, or by 0.04 × 10²¹ V/m² where it is small."], "caution": "Some of these results are doubtful; see the notes after them.", "values": {"sites": {"La1": {"Vzz_1e21_V_per_m2": -9.37, "asymmetry": 0.6, "isotope": "139La", "quadrupole_coupling_size_MHz": 46.6, "highest_NQR_line_MHz": 9.62}, "La2": {"Vzz_1e21_V_per_m2": -5.04, "asymmetry": 0.67, "isotope": "139La", "quadrupole_coupling_size_MHz": 25.1, "highest_NQR_line_MHz": 5.13}, "La3": {"Vzz_1e21_V_per_m2": 14.4, "asymmetry": 0.0, "isotope": "139La", "quadrupole_coupling_size_MHz": 71.9, "highest_NQR_line_MHz": 15.4}, "Bi": {"Vzz_1e21_V_per_m2": 11.3, "asymmetry": 0.71, "Vzz_axis": "along c", "isotope": "209Bi", "quadrupole_coupling_size_MHz": 115, "highest_NQR_line_MHz": 18.3}, "Te": {"Vzz_1e21_V_per_m2": 1.8, "asymmetry": 0.86}}}, "structure": {"cell": {"a": 9.613, "c": 6.589}, "sites": [["La", "3f", 0.257, 0, 0], ["La", "3g", 0.743, 0, 0.5], ["La", "4h", "1/3", "2/3", 0.2516], ["Bi", "3f", 0.6159, 0, 0], ["Te", "3g", 0.3815, 0, 0.5]], "relaxed_in": "r²SCAN+rVV10", "starting_structure": "a calculated one from the Alexandria database"}, "ground_state": {"method": "r²SCAN+rVV10", "program": "dft", "energy_above_hull_meV_per_atom": 35, "magnetic_order": "none"}, "notes_on_the_results": {"notes": ["At Bi, a coarser mesh of k-points changes the gradient by 6%.", "By Löwdin's projections, Bi's p orbital along the axis of Vzz holds 1.23 electrons, and the two across it 1.23 each on average. These counts move charge from anions to cations, so they compare only between sites with like neighbours, and to about 0.03 electron. In our tests an imbalance of under 0.2 electron followed the gradient poorly.", "Where the asymmetry is near 1, Vzz's sign and axis say little."]}, "run_times": {"this_property": ["r²SCAN+rVV10 single point with electric field gradients, 2 runs (16 atoms, 800 eV cutoff): 57 s (200 k-points) and 1.8 min (490 k-points) on 16 vCPUs (AMD EPYC).", "r²SCAN+rVV10 single point (16 atoms, 200 k-points): 36 s on 16 vCPUs (AMD EPYC).", "Together these used 54 vCPU-minutes."]}}